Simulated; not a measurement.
{"formula": "AuHfN", "space_group": "I4/mmm", "property": "optical response and colour of a metal", "method": {"name": "r²SCAN", "program": "dft", "known_error": "In our tests on 21 metals, its reflectance near 633 nm missed the measured one by 4 percentage points in the median, but by 19 to 28 in copper, TiN and AuAl₂, and in an earlier test by 38 in VN."}, "notes": ["The spectrum is that of independent particles, without local fields or spin–orbit coupling. The free electrons' damping isn't calculated, but taken as 0.1 eV. The transitions between bands are smeared by 0.1 eV, and their lifetimes, which would smooth peaks and dips, are left out.", "r²SCAN puts the filled d bands of Au too high, so any transitions from them begin too low, in a true metal by some tenths of an eV.", "The lowest plasmon is taken as the first energy at which ε₁ rises through zero with an ε₂ under 2, or under 5 if that zero is sharp. The strongest peak of energy loss can lie far higher. Over 8 eV ε₁ often grazes zero, so the plasmon can be many eV wide, and another zero could have counted. Its energy hasn't been tested against measurement."], "values": {"unscreened_plasma_energy_of_free_electrons_eV": 4.39, "least_unscreened_plasma_energy_over_polarisations_eV": 2.19, "polarisation_of_plasmon_and_onset": "across c", "lowest_plasmon_eV": 13.52, "interband_onset_eV": null, "reflectance_percent": {"450 nm": 34, "550 nm": 42, "633 nm": 51, "650 nm": 52}, "permittivity_at_633_nm": {"ε1": -0.74, "ε2": 6.5}, "interband_ε2": {"0.5 eV": 2.4, "0.75 eV": 1.2, "1 eV": 16, "1.25 eV": 22, "1.5 eV": 15, "2 eV": 5.9, "3 eV": 9.9, "5 eV": 6.0}, "plasmonic_quality_−ε1/ε2_at_633_nm": 0.11, "colour_CIELAB": {"L*": 71, "a*": 5, "b*": 10, "C*": 12}, "sunlight_absorbed_by_an_opaque_piece_percent": 52, "daylight_through_a_10_nm_film_percent": 45, "width_of_hyperbolic_range_eV": 0.1, "absorption_of_a_small_sphere_in_water_um2_per_um3": {"400 to 700 nm": 20, "700 to 1350 nm": 4.1}, "mean_interband_ε2_from_800_to_2500_nm": 12}, "structure": {"cell": {"a": 3.866, "c": 12.982}, "sites": [["Au", "4c", 0, 0.5, 0], ["Hf", "4e", 0, 0, 0.1829], ["N", "4d", 0, 0.5, 0.25]], "relaxed_in": "r²SCAN", "starting_structure": "a calculated one from the Alexandria database"}, "ground_state": {"method": "r²SCAN", "program": "dft", "energy_above_hull_meV_per_atom": 56, "magnetic_order": "none"}, "notes_on_the_results": {"notes": ["A reflectance is a flat surface's at normal incidence, and the colour is that of its mirror reflection in daylight. They and ε are means over polarisations. The film is free-standing, and the sunlight is AM1.5G. The sphere is far smaller than the wavelength, and a value for a range is a mean over photon energy.", "The crystal is so anisotropic that the film is calculated from the whole tensor of ε, and not from its mean. The film's value is the daylight that passes through flat grains which are much wider than the wavelength, averaged over all their orientations, for unpolarised light that falls face on. A single crystal 10 nm thick would pass 39 to 52%, depending on its orientation. A film whose grains are far smaller than its thickness would pass 46%, by Bruggeman's effective medium. We haven't tested either model of the grains against a measured film, and grains of a size between them can give a value outside both.", "The free electrons' plasma energy is 4.39 eV (5.1 across c and 2.2 along c). The plasmon is given for light polarised across c, where the crystal conducts best. That polarisation's ε₁ first rises through zero at 0.89 eV, but with an ε₂ of 15 that is too damped to count as a plasmon. The lowest zero that is sharp, or has little loss, is the plasmon at 13.52 eV. By axis, the lowest plasmons are: none under 8 eV (a zero at 0.89 eV is too damped) across c and 0.66 eV along c.", "Up to 8 eV, the mean ε₂ of the transitions between bands has local peaks of 22 at 1.2 eV, 10 at 3.9 eV and 6.6 at 7.1 eV. For light polarised across c, the ε₂ of the transitions between bands is already over 1 at 0.3 eV, the lowest energy that is looked at, so no onset is given. A clear window, in which it stays under 1 just above the plasmon, is looked for only where the plasmon lies under 5 eV.", "At 633 nm, by axis, ε is −7.0 + 9.0i across c and 12 + 1.6i along c. Depending on the polarisation, it reflects 62% across c and 31% along c, a contrast of 31 points.", "Between 0.5 and 5 eV, a small sphere of it in water absorbs with its most prominent peak at 2.39 eV, where its cross-section for each volume is 25 μm² per μm³ and ε is −1.2 + 6.3i for the polarisation that absorbs most. By 5 eV that cross-section has risen further, to 55. The sphere's plasmon needs ε₁ near −3.5 and a small ε₂.", "From 0.72 eV to 0.82 eV the crystal is hyperbolic: ε₁ is negative for one polarisation and positive for another, and in both larger in size than ε₂. The loss matters least at 0.78 eV, where ε is −17 + 8.0i across c and 3.2 + 1.5i along c. Its lower end is set by the positive ε₁, and just beyond it ε is 1.5 + 1.7i along c. Its upper end is set by the negative ε₁, and just beyond it ε is −8.2 + 10i across c."]}, "run_times": {"this_property": ["r²SCAN single point with independent-particle optics (6 atoms, 800 k-points, 400-point k-mesh for the optics, 91 bands, k·p interpolation between the k-points): 53 s on 4 vCPUs (Intel Xeon)."]}}